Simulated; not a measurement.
{"guest": "W", "face": "Ti₅Si₃(0001)", "about": "W in place of Si, from the face inwards. That bears on whether it gathers at the face of a growing film of Ti5Si3, or is buried in it. The face was cut from the crystal with a = 7.44, c = 5.10 Å, with Si and Ti outermost. In r²SCAN+rVV10 a thinner clean slab has a lower magnetic state, which isn't used.", "method": "Plane-wave PAW DFT in VASP 6.6.1, with its usual datasets at 450 eV. rev-vdW-DF2 made the structures, from the proposals of the learned potential PET-MAD. RPBE, BEEF-vdW and r²SCAN+rVV10 are single points on those, with all lengths scaled to each one's own lattice. The face is an ideal one, in a small cell with no other defect, and energies are electronic unless they say otherwise. The slab is Ti28Si18, 12.8 Å thick with its lowest 16 atoms held, in a cell of 0.48 nm² by 26.3 Å. Its k-mesh is 3×3 for structures and 5×5 for energies, which are extrapolated from a Gaussian smearing of 0.2 eV, and have a dipole correction. The slab's runs have no spin, and each state was tested for a magnet from one start in rev-vdW-DF2. Against rev-vdW-DF2's, lengths are +1.1% in RPBE, +0.2% in BEEF-vdW, +0.0% in r²SCAN+rVV10. The guest is counted from solid W, and the atom that it replaces from solid Si, which needn't be in equilibrium with this compound.", "search": "One Si atom was replaced in each of 3 of its planes. At each site, PET-MAD relaxed 32 starts up to 1.5 Å off the site, and DFT the lowest one or two that stayed within 2.4 Å of it and left the other atoms on theirs. Any structure in which whole planes of the film had slid was set aside, even if lower, since these values are for the unfaulted film. The guest may be lower between the atoms, on top of the face, or where a neighbour has filled the site, none of which is sought here, and nor is any barrier.", "known_errors": ["Our check against measurements, mostly quoted ones, had only lone atoms in pure metals, with no halogen and only two on a lattice site. It added the interstitials' zero-point energies. For the deepest H's energy against the enthalpy of solution in the bulk, in 14 cases (H), rev-vdW-DF2 was off by a mean 0.11 eV (24% of their mean size), and by 21% in the changes between them, which met our mark. The first figure is 42% in RPBE, 52% in BEEF-vdW and 23% in r²SCAN+rVV10. For the face's state against the deepest, beside the enthalpy of segregation, in 15 cases (C, S, Si and H), rev-vdW-DF2 was off by a mean 0.29 eV (23% of their mean size), and by 56% in the changes between them, which missed our mark. The first figure is 25% in RPBE, 25% in BEEF-vdW and 30% in r²SCAN+rVV10. Those on a lattice site were off by 0.70 eV (50%) and 0.75 eV (79%), against measurements that we had marked beforehand as weak.", "In random samples, the differences between a case's states and tops moved by a mean 0.01 eV (1% of their mean size) and at most 0.10 eV, in 174 cases, with two more k-points each way in rev-vdW-DF2. Lone atoms' formation energies then moved by a mean 0.01 eV (1% of their mean size) and at most 0.14 eV, in 171 cases. The Bader charges' grid wasn't tested.", "Our DFT code, a second code with its own datasets, differed on the energies between states and tops by a mean 0.02 eV (1% of their mean size) and at most 0.14 eV, in 122 cases, and in r²SCAN+rVV10 by a mean 0.02 eV (1% of their mean size) and at most 0.15 eV, in 122 cases. It didn't repeat the formation energies.", "On lattice sites, a larger slab moved those differences in rev-vdW-DF2 by a mean 0.11 eV (13% of their mean size) and at most 0.53 eV, in 18 cases, and the formation energies by a mean 0.09 eV (5% of their mean size) and at most 0.59 eV, in 20 cases.", "Between the atoms, a larger slab moved those differences in rev-vdW-DF2 by a mean 0.08 eV (4% of their mean size) and at most 0.37 eV, in 9 cases, and the formation energies by a mean 0.05 eV (4% of their mean size) and at most 0.20 eV, in 9 cases.", "With three times the starts, on the same potential, 1 of 119 states and 1 of 15 tops were new or over 0.05 eV lower."], "sites": [{"site_under_the_outermost_atoms_Å": 0.0, "the_guest_lies": "in the site", "formation_energy_eV": {"rev-vdW-DF2": 2.99, "RPBE": 3.06, "BEEF-vdW": 3.09, "r²SCAN+rVV10": 3.4, "range": "0.41 eV, 13% of their mean size", "signs": "agree"}, "energy_over_that_at_5.1_Å_eV": {"rev-vdW-DF2": -0.16, "RPBE": -0.07, "BEEF-vdW": -0.15, "r²SCAN+rVV10": -0.04, "range": "0.12 eV, 114% of their mean size", "signs": "agree"}, "in_rev-vdW-DF2": {"move_off_the_site_Å": 0.03, "height_over_the_clean_face's_outermost_atoms_Å": -0.03, "nearest_neighbours_Å": {"Ti": [2.49, 2.49, 2.52, 2.52, 2.71, 2.94], "Si": [2.95]}, "bader_charge_e": -1.23, "largest_move_of_a_film_atom_Å": 0.25, "it_and_its_neighbours_Å": "W 0.00 0.00 -0.03; Ti -2.32 0.88 -0.15; Ti 0.40 2.45 -0.15; Ti 2.24 0.30 -1.15; Ti -1.38 -1.79 -1.15; Ti -0.50 0.86 -2.55; Ti 1.47 -2.54 -0.23; Si 0.81 -1.40 -2.50"}}, {"site_under_the_outermost_atoms_Å": 2.6, "the_guest_lies": "in the site", "formation_energy_eV": {"rev-vdW-DF2": 2.8, "RPBE": 2.79, "BEEF-vdW": 2.89, "r²SCAN+rVV10": 3.07, "range": "0.28 eV, 10% of their mean size", "signs": "agree"}, "energy_over_that_at_5.1_Å_eV": {"rev-vdW-DF2": -0.35, "RPBE": -0.34, "BEEF-vdW": -0.35, "r²SCAN+rVV10": -0.36, "range": "0.02 eV, 6% of their mean size", "signs": "agree"}, "in_rev-vdW-DF2": {"move_off_the_site_Å": 0.2, "height_over_the_clean_face's_outermost_atoms_Å": -2.5, "nearest_neighbours_Å": {"Ti": [2.6, 2.6, 2.67, 2.68, 2.68, 2.68, 2.7, 2.7, 2.93], "Si": [2.72, 2.84]}, "bader_charge_e": -1.5, "largest_move_of_a_film_atom_Å": 0.2, "it_and_its_neighbours_Å": "W 0.00 0.00 -2.50; Ti 0.58 -2.16 -3.84; Ti 0.58 2.16 -3.84; Ti -1.26 0.00 -0.15; Ti 0.58 2.21 -1.11; Ti 0.58 -2.21 -1.11; Ti 2.68 0.00 -2.58; Ti -2.19 -1.57 -2.57; Ti -2.19 1.57 -2.57; Si 1.40 0.00 -0.17; Si 1.37 0.00 -5.00; Ti -1.30 0.00 -5.14"}}, {"site_under_the_outermost_atoms_Å": 5.1, "the_guest_lies": "in the site", "formation_energy_eV": {"rev-vdW-DF2": 3.15, "RPBE": 3.13, "BEEF-vdW": 3.24, "r²SCAN+rVV10": 3.44, "range": "0.31 eV, 10% of their mean size", "signs": "agree"}, "in_rev-vdW-DF2": {"move_off_the_site_Å": 0.2, "height_over_the_clean_face's_outermost_atoms_Å": -5.09, "nearest_neighbours_Å": {"Ti": [2.59, 2.59, 2.61, 2.61, 2.65, 2.68, 2.68, 2.88, 2.9], "Si": [2.77, 2.82]}, "bader_charge_e": -1.51, "largest_move_of_a_film_atom_Å": 0.17, "it_and_its_neighbours_Å": "W 0.00 0.00 -5.09; Ti 2.18 0.57 -3.81; Ti -1.59 -1.60 -3.81; Ti -1.58 -1.60 -6.40; Ti 2.18 0.57 -6.40; Ti 1.33 -2.30 -5.09; Ti -2.44 1.12 -5.10; Ti 0.25 2.67 -5.10; Si 0.68 -1.18 -2.68; Si 0.69 -1.19 -7.55; Ti -0.66 1.14 -2.53; Ti -0.64 1.11 -7.69"}}], "doubts": ["Some of these results are doubtful; see the notes after them."], "notes_on_the_results": {"doubts": ["The state at 5.1 Å may be a magnet, as its test with spin gave no usable energy."]}, "run_times": ["rev-vdW-DF2 single points on a crystal at several volumes in VASP, 3 runs (1 to 16 atoms): 395 to 1,258 s each on 16 vCPUs (AMD EPYC, Intel Xeon).", "RPBE single points on a crystal at several volumes in VASP, 3 runs (1 to 16 atoms): 21 to 595 s each on 16 vCPUs (AMD EPYC).", "BEEF-vdW single points on a crystal at several volumes in VASP, 3 runs (1 to 16 atoms): 228 to 1,285 s each on 16 vCPUs (AMD EPYC, Intel Xeon).", "r²SCAN+rVV10 single points on a crystal at several volumes in VASP, 3 runs (1 to 16 atoms): 94 to 1,272 s each on 16 vCPUs (AMD EPYC, Intel Xeon).", "a search with the learned potential PET-MAD, 4 runs (46 atoms): 36 to 55 s each on 16 vCPUs (AMD EPYC).", "rev-vdW-DF2 relaxation of a slab in VASP, with the learned potential PET-MAD choosing the steps, 5 runs (46 atoms): 716 to 1,531 s each on 16 vCPUs (AMD EPYC).", "rev-vdW-DF2 single point on a slab in VASP, with Bader's charges by critic2, 4 runs (46 atoms): 784 to 1,236 s each on 16 vCPUs (AMD EPYC, Intel Xeon).", "RPBE, BEEF-vdW and r²SCAN+rVV10 single points on a slab in VASP, 4 runs (46 atoms): 2,370 to 6,215 s each on 16 vCPUs (AMD EPYC).", "rev-vdW-DF2 test for spin in VASP, 4 runs (46 atoms): 2,272 to 9,207 s each on 16 vCPUs (AMD EPYC, Intel Xeon)."]}